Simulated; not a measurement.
{"formula": "C17H12FNO3", "space_group": "P2_1", "property": "Bader charges", "method": {"name": "r²SCAN+rVV10, with Bader's analysis of the density", "program": "our DFT code", "known_error": "In our tests on over 100 crystals, our DFT code's and VASP's mean charges of an element differed by 0.01 e in the median, and by about 0.3 e at most, in perchlorates, where our DFT code's match a calculation with all the electrons."}, "notes": ["Sites are numbered by element in the order of the structure's list, and are given only where an element's atoms differ by 0.05 e or more.", "A Bader charge is not an oxidation state: in a salt it's usually smaller, and in an alloy it also counts how the atoms share the space.", "Our own script averages the atoms' charges, and gives any maximum of the density on a bond between two like atoms of a non-metal or metalloid to those atoms.", "The remaining notes are on the crystal's structure and ground state.", "In a crystal of molecules, the gap in r²SCAN+rVV10 was typically 35 to 45% narrower than by G₀W₀ in our tests."], "structure": {"cell": {"a": 3.678, "b": 19.624, "c": 8.827, "beta": 91.51}, "sites": [["C", "2a", 0.0282, 0, 0.3055], ["C", "2a", 0.0155, 0.5091, 0.8492], ["C", "2a", 0.0924, 0.957, 0.056], ["C", "2a", 0.1757, 0.9415, 0.3688], ["C", "2a", 0.242, 0.8968, 0.1149], ["C", "2a", 0.2065, 0.2739, 0.4621], ["C", "2a", 0.2195, 0.2046, 0.4209], ["C", "2a", 0.282, 0.8899, 0.2721], ["C", "2a", 0.3362, 0.7732, 0.0652], ["C", "2a", 0.3537, 0.8415, 0.0131], ["C", "2a", 0.3112, 0.3239, 0.3637], ["C", "2a", 0.3363, 0.1863, 0.2803], ["C", "2a", 0.4369, 0.7225, 0.9696], ["C", "2a", 0.4081, 0.0334, 0.7127], ["C", "2a", 0.4351, 0.3071, 0.2182], ["C", "2a", 0.4434, 0.2367, 0.1771], ["C", "2a", 0.4472, 0.1318, 0.8604], ["H", "2a", 0.0523, 0.9616, 0.9347], ["H", "2a", 0.1392, 0.5553, 0.8935], ["H", "2a", 0.1098, 0.2874, 0.5732], ["H", "2a", 0.1358, 0.1663, 0.5008], ["H", "2a", 0.2059, 0.9364, 0.4907], ["H", "2a", 0.1143, 0.039, 0.7062], ["H", "2a", 0.2319, 0.7609, 0.1751], ["H", "2a", 0.2985, 0.3774, 0.3943], ["H", "2a", 0.405, 0.8445, 0.3205], ["H", "2a", 0.3481, 0.1332, 0.2474], ["H", "2a", 0.4739, 0.5549, 0.3887], ["H", "2a", 0.4829, 0.9801, 0.729], ["O", "2a", 0.2496, 0.1635, 0.7757], ["O", "2a", 0.4024, 0.6543, 0.0072], ["O", "2a", 0.4476, 0.5676, 0.1542], ["N", "2a", 0.4623, 0.8579, 0.876], ["F", "2a", 0.0816, 0.5503, 0.601]], "relaxed_in": "r²SCAN+rVV10", "starting_structure": "a measured one from the Crystallography Open Database"}, "values": {"mean_charges_e": {"C": 0.28, "H": 0.07, "O": -1.2, "N": -1.28, "F": -0.7}, "charges_of_unlike_sites_e": {"C1": 0.44, "C2": 0.01, "C3": 0.01, "C4": 0.0, "C5": 0.0, "C6": -0.03, "C7": -0.01, "C8": -0.03, "C9": 0.02, "C10": 0.64, "C11": -0.03, "C12": -0.02, "C13": 0.43, "C14": 0.4, "C15": 0.54, "C16": 0.01, "C17": 2.33, "H1": 0.08, "H2": 0.1, "H3": 0.05, "H4": 0.09, "H5": 0.06, "H6": 0.07, "H7": 0.09, "H8": 0.04, "H9": 0.06, "H10": 0.07, "H11": 0.07, "H12": 0.08, "O1": -1.24, "O2": -1.19, "O3": -1.15}, "mean_basin_volumes_Å3": {"C": 9.5, "H": 6.4, "O": 15.0, "N": 15.8, "F": 15.9}}, "ground_state": {"method": "r²SCAN+rVV10", "program": "our DFT code", "energy_above_hull_meV_per_atom": 254, "magnetic_order": "none"}, "notes_on_the_results": {"notes": ["The remaining notes are on the crystal's structure and ground state.", "Its volume ends 7% smaller than in the measured structure from which it began. The calculation leaves out thermal and zero-point expansion."]}, "run_times": {"this_property": ["Our DFT code, r²SCAN+rVV10 single point with Bader charges (68 atoms, 60 k-points): 88 s on 16 vCPUs (Intel Xeon)."]}}